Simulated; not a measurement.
{"title": "Electromigration barriers: the Ir adatom on Ir(331)", "crystal": {"formula": "Ir", "structure": "fcc", "space group": "Fm-3m (225)", "r²SCAN conventional cell's edges in Å, and its angles": [3.845, 3.845, 3.845, 90.0, 90.0, 90.0]}, "face": "An ideal cut, bare and relaxed, with no search for a reconstruction.", "method": "Plane-wave PAW DFT, in a periodic slab of 77 atoms, 8.7 Å thick, with its lowest layers held, about 15 Å of vacuum and a dipole correction, at the perfect crystal's lattice at 0 K, with no spin–orbit coupling or zero-point energy. The learned potential PET-MAD proposed the starting structures, and gives none of the values. Structures and vibrations are r²SCAN's, without spin, with 0.25 eV of Gaussian smearing and k-points about 0.19 Å⁻¹ apart. Energies are single points on an interpolated mesh that is twice as fine, extrapolated from 0.15 eV of smearing to none, each with a search for lower electronic and magnetic states at 0.28 Å⁻¹. PBEsol and RPBE take those structures, scaled to their own volumes of the crystal. The smooth cutoff's middle is 570 eV in r²SCAN and 360 eV in the others. The vibrations of the saddle of hop 2 were run separately, in 8 minutes on an H100, and aren't among its listed runs.", "lab_check": "This method missed its lab check. The main method differed from 11 measured barriers of a metal's own adatom, on faces of Al, Cu, Ir, Rh and W, by 22% on average (9 too high), and gave no value for 1 more. Our limit for passing is 20%. Vacancies, formation energies and compounds' faces are unchecked.", "our_tests": "In r²SCAN, on pure metals, larger slabs moved 47 defects' easiest barriers on average by 5% of their mean size (0.29 eV at most, and 8 by over 10%), their formation energies by 10% (0.22 eV, and 22), and 39 activation energies by 4% (0.28 eV, and 7). Denser k-points moved barriers and activation energies by under 1% on average, and δD's prefactor by up to twofold. Compounds' faces weren't tested so. A search can miss a lower form or route. ", "about": "As this defect travels it carries 1 Ir atom with it. A migration barrier is the highest saddle of the lowest route found on which the defect advances without end, over the lowest form that has the same atoms, which needn't lie on that route. How much it carries depends on its number too, so the activation energy adds its formation energy, with atoms taken from or given to the bulk. δD is its number per area in equilibrium, with its vibrations' entropy, times its diffusion coefficient and an atom's volume, on a terrace with no steps or thermal expansion. Neither δD nor the activation energy is given where it forms for under 0.15 eV in this slab, since a face with so cheap a defect wouldn't stay as it was cut. Rates are from classical harmonic transition-state theory, with the forms in equilibrium with each other, and are poor for barriers under about 0.15 eV. All methods use r²SCAN's vibrations of all the free atoms, in which any mode under 0.7 THz counts as that, but for a saddle's unstable one. Diffusion is that of a walk on the listed hops. A hop with no prefactor of its own takes that of r²SCAN's limiting one, and a form with no vibrations of its own takes the entropy of r²SCAN's lowest. The walk's count of parallel paths can be threefold off. The temperatures stand for a working chip, an accelerated test and the hottest step in making its wiring, at zero pressure. The current's force isn't calculated here. Lengths are in Å, volumes in Å³, charges in e and moments in μB. Bader charges are rough, and are left out where the program found their basins unstable.", "search": {"about": "The potential tried the extra atom's hops, alone and in exchange with a neighbour. The defect could have at most two further misplaced atoms or empty sites, within about 5 Å, and no deeper than 1.6 Å. It sought no saddle over 7 eV. r²SCAN screened the likely hops by single points, and refined the lowest routes by climbing-image elastic bands.", "on the potential": {"forms": 4, "elastic bands": 72}, "in r²SCAN": {"single points": 12, "relaxations": 4, "elastic bands": 5}}, "formation energy of its lowest form, eV": {"r²SCAN": 0.81, "PBEsol": 0.85, "RPBE": 0.73, "spread": "0.12 eV, or 15% of their mean size"}, "supercell": [[9.5158, 5.9255, 0.0], [-9.5158, 5.9255, 0.0], [0.0, 0.0, 24.0]], "top layers of the clean face, in r²SCAN": {"Ir": {"mean Bader charge": -0.04}}, "forms, with energies over each method's lowest": [{"form": 1, "energy, eV": {"r²SCAN": 0.0, "PBEsol": 0.0, "RPBE": 0.0}, "in r²SCAN": {"parts": [{"part": "Ir adatom", "height over the top": 0.84, "straight beneath": "no atom", "neighbours": {"Ir": "1 at 2.53, 2 at 2.59, 2 at 2.66"}, "Bader charge": -0.1}], "structure": {"elements, in order": "Ir78", "positions": [[4.0782, 4.0543, 6.5], [-4.0782, 7.7967, 7.3821], [5.4376, 5.6136, 8.2642], [4.0782, 3.4306, 9.1463], [-4.0782, 7.173, 10.0284], [-2.7188, 9.9798, 6.5], [-1.3594, 7.7967, 7.3821], [8.1564, 5.6136, 8.2642], [-2.7188, 9.3561, 9.1463], [-1.3594, 7.173, 10.0284], [0.0, 9.9798, 6.5], [1.3594, 7.7967, 7.3821], [-8.1564, 5.6136, 8.2642], [0.0, 9.3561, 9.1463], [1.3594, 7.173, 10.0284], [1.3594, 4.0543, 6.5], [2.7188, 1.8712, 7.3821], [2.7188, 5.6136, 8.2642], [1.3594, 3.4306, 9.1463], [-6.797, 7.173, 10.0284], [2.7188, 9.9798, 6.5], [4.0782, 7.7967, 7.3821], [-5.4376, 5.6136, 8.2642], [2.7188, 9.3561, 9.1463], [4.0782, 7.173, 10.0284], [-4.0782, 4.0543, 6.5], [-2.7188, 1.8712, 7.3821], [-2.7188, 5.6136, 8.2642], [-4.0782, 3.4306, 9.1463], [6.797, 7.173, 10.0284], [-1.3594, 4.0543, 6.5], [0.0, 1.8712, 7.3821], [0.0, 5.6136, 8.2642], [-1.3594, 3.4306, 9.1463], [0.0, 1.2475, 10.0284], [5.4422, 5.0039, 10.8972], [4.0811, 2.8495, 11.7471], [-4.0889, 6.5908, 12.6289], [5.474, 4.3477, 13.578], [-5.4278, 8.1363, 14.4304], [-6.7963, 5.9968, 15.1779], [-1.3629, 10.921, 10.8905], [-2.718, 8.7787, 11.7474], [-1.3631, 6.5843, 12.6254], [-1.3545, 10.283, 13.5998], [-2.712, 8.1084, 14.3613], [-4.0765, 6.007, 15.1555], [1.3586, 10.9309, 10.9122], [0.0, 8.7742, 11.7605], [1.3559, 6.5926, 12.6129], [1.3594, 10.261, 13.6317], [0.0133, 8.087, 14.3743], [-1.3541, 5.9948, 15.1551], [2.7189, 5.0072, 10.9064], [1.3566, 2.8493, 11.7474], [-6.797, 6.5917, 12.6378], [2.7194, 4.3704, 13.5076], [1.3499, 2.2107, 14.4321], [-0.0009, 0.0817, 15.1554], [-5.4366, 5.0054, 10.912], [2.719, 8.7832, 11.7564], [4.0821, 6.5923, 12.6128], [-5.4369, 4.3357, 13.6314], [2.7191, 8.0809, 14.3719], [1.3517, 5.9201, 15.1913], [-2.7153, 4.9957, 10.8909], [-4.078, 2.8484, 11.7605], [6.8014, 6.5843, 12.6253], [-2.7234, 4.357, 13.6003], [5.4248, 8.0869, 14.3745], [4.0868, 5.92, 15.1911], [-0.0043, 5.0039, 10.8972], [-1.36, 2.8534, 11.7475], [0.0112, 0.6652, 12.6288], [-0.0358, 4.3479, 13.5771], [-1.3652, 2.1833, 14.3612], [6.7924, 5.995, 15.1551], [2.7127, 3.8728, 15.9891]]}}}, {"form": 2, "energy, eV": {"r²SCAN": 1.07, "PBEsol": 1.24, "RPBE": 0.89}, "in r²SCAN": {"parts": [{"part": "Ir adatom", "height over the top": 1.67, "straight beneath": "no atom", "neighbours": {"Ir": "2 at 2.42, 1 at 2.59"}, "moment": 0.73}]}}, {"form": 3, "energy, eV": {"r²SCAN": 1.31, "PBEsol": 1.45, "RPBE": 1.17}, "in r²SCAN": {"parts": [{"part": "Ir adatom", "height over the top": 1.28, "straight beneath": "Ir, 9.0 down", "neighbours": {"Ir": "2 at 2.47, 1 at 2.51"}, "moment": 0.75}]}}], "hops, with energies likewise": [{"hop": 1, "from form": 1, "to form": 1, "moves": ["Ir goes 2.72 Å"], "saddle, eV": {"r²SCAN": 1.13, "PBEsol": 1.17, "RPBE": 1.02}, "r²SCAN Vineyard prefactor from form 1, THz": 1.0}, {"hop": 2, "from form": 1, "to form": 3, "moves": ["Ir goes 1.7 Å"], "saddle, eV": {"r²SCAN": 1.35, "PBEsol": 1.46, "RPBE": 1.21}, "r²SCAN Vineyard prefactor from form 1, THz": 1.4}, {"hop": 3, "from form": 2, "to form": 1, "moves": ["Ir goes 3.29 Å"], "saddle, eV": {"r²SCAN": 1.39, "PBEsol": 1.56, "RPBE": 1.18}}, {"hop": 4, "from form": 3, "to form": 1, "moves": ["Ir goes 2.64 Å, from Ir's site to off the sites", "Ir goes 2.55 Å, from off the sites to Ir's site"], "saddle, eV": {"r²SCAN": 1.59, "PBEsol": 1.76, "RPBE": 1.46}, "r²SCAN Vineyard prefactor from form 1, THz": 3.3, "note": "To within 0.15 Å, its saddle is also that of this hop in another orientation, and they share its rate in the diffusion."}, {"hop": 5, "from form": 3, "to form": 2, "moves": ["Ir goes 1.79 Å"], "saddle, eV": {"r²SCAN": 1.57, "PBEsol": 1.74, "RPBE": 1.4}, "r²SCAN Vineyard prefactor from form 1, THz": 2.0}], "directions": {"along [-110]": {"the hops in one period of r²SCAN's route, each in some orientation and sense": [1], "limiting hop": {"r²SCAN": 1, "PBEsol": 1, "RPBE": 1}, "migration barrier, eV": {"r²SCAN": 1.13, "PBEsol": 1.17, "RPBE": 1.02, "spread": "0.15 eV, or 14% of their mean size"}, "activation energy, with its formation, eV": {"r²SCAN": 1.95, "PBEsol": 2.02, "RPBE": 1.75, "spread": "0.27 eV, or 14% of their mean size"}, "rates": {"r²SCAN unstable mode, i THz": 2.0, "r²SCAN Vineyard prefactor from form 1, in the fixed cell, THz": 1.0, "log10 of the passages over one such saddle each way, per second, over the number of defects in the lowest form": {"100 °C": {"r²SCAN": -3.3, "PBEsol": -3.8, "RPBE": -1.7, "spread": 2.1}, "300 °C": {"r²SCAN": 2.0, "PBEsol": 1.7, "RPBE": 3.1, "spread": 1.4}, "400 °C": {"r²SCAN": 3.5, "PBEsol": 3.3, "RPBE": 4.4, "spread": 1.1}}}, "log10 of the defect's own diffusion coefficient at 300 °C, in cm²/s": {"r²SCAN": -13.1, "PBEsol": -13.4, "RPBE": -12.1}, "log10 of δD, in cm³/s": {"100 °C": {"r²SCAN": -36.6, "PBEsol": -37.6, "RPBE": -33.9, "spread": 3.7}, "300 °C": {"r²SCAN": -27.4, "PBEsol": -28.1, "RPBE": -25.7, "spread": 2.4}, "400 °C": {"r²SCAN": -24.9, "PBEsol": -25.4, "RPBE": -23.4, "spread": 2.0}}, "limiting saddle, in r²SCAN": {"moving atoms": [{"element": "Ir", "off the straight line": 0.01, "neighbours": {"Ir": "1 at 2.40, 1 at 2.43, 2 at 2.76"}, "Bader charge": -0.06}], "structure": {"elements, in order": "Ir78", "positions": [[4.0782, 4.0543, 6.5], [-4.0782, 7.7967, 7.3821], [5.4376, 5.6136, 8.2642], [4.0782, 3.4306, 9.1463], [-4.0782, 7.173, 10.0284], [-2.7188, 9.9798, 6.5], [-1.3594, 7.7967, 7.3821], [8.1564, 5.6136, 8.2642], [-2.7188, 9.3561, 9.1463], [-1.3594, 7.173, 10.0284], [0.0, 9.9798, 6.5], [1.3594, 7.7967, 7.3821], [-8.1564, 5.6136, 8.2642], [0.0, 9.3561, 9.1463], [1.3594, 7.173, 10.0284], [1.3594, 4.0543, 6.5], [2.7188, 1.8712, 7.3821], [2.7188, 5.6136, 8.2642], [1.3594, 3.4306, 9.1463], [-6.797, 7.173, 10.0284], [2.7188, 9.9798, 6.5], [4.0782, 7.7967, 7.3821], [-5.4376, 5.6136, 8.2642], [2.7188, 9.3561, 9.1463], [4.0782, 7.173, 10.0284], [-4.0782, 4.0543, 6.5], [-2.7188, 1.8712, 7.3821], [-2.7188, 5.6136, 8.2642], [-4.0782, 3.4306, 9.1463], [6.797, 7.173, 10.0284], [-1.3594, 4.0543, 6.5], [0.0, 1.8712, 7.3821], [0.0, 5.6136, 8.2642], [-1.3594, 3.4306, 9.1463], [0.0, 1.2475, 10.0284], [5.4395, 5.0025, 10.9209], [4.0782, 2.8389, 11.7361], [-4.0763, 6.5772, 12.6125], [5.4303, 4.3478, 13.6377], [-5.4376, 8.0108, 14.3494], [-6.8215, 5.9672, 15.1606], [-1.3593, 10.9309, 10.9056], [-2.7218, 8.7875, 11.7595], [-1.3623, 6.5883, 12.6203], [-1.3563, 10.2658, 13.6199], [-2.7076, 8.0927, 14.3759], [-4.0537, 5.9672, 15.1606], [1.3451, 10.9181, 10.8896], [0.0006, 8.7734, 11.7521], [1.3603, 6.5805, 12.6253], [1.343, 10.2883, 13.5925], [0.0075, 8.1068, 14.3712], [-1.3551, 5.9927, 15.1589], [2.7169, 5.0025, 10.9209], [1.3624, 2.862, 11.7595], [-6.7989, 6.5772, 12.6125], [2.7262, 4.3478, 13.6376], [1.3482, 2.1672, 14.3759], [-0.0043, 0.0672, 15.159], [-5.4376, 4.9997, 10.8949], [2.715, 8.7846, 11.7484], [4.0782, 6.6105, 12.6033], [-5.4376, 4.3498, 13.5962], [2.7056, 8.1218, 14.3525], [1.3376, 6.0137, 15.1772], [-2.7045, 4.9926, 10.8895], [-4.0744, 2.8591, 11.7484], [6.7961, 6.5805, 12.6253], [-2.7024, 4.3628, 13.5925], [5.4508, 8.1218, 14.3525], [4.0782, 6.1323, 15.1919], [-0.0001, 5.0053, 10.9056], [-1.36, 2.8479, 11.7521], [0.0029, 0.6628, 12.6203], [-0.0031, 4.3403, 13.6199], [-1.3669, 2.1813, 14.3712], [6.8189, 6.0137, 15.1772], [4.0782, 3.8707, 15.9938]]}}}, "across [-110]": {"the hops in one period of r²SCAN's route, each in some orientation and sense": [5, 3, 2], "limiting hop": {"r²SCAN": 5, "PBEsol": 5, "RPBE": 5}, "migration barrier, eV": {"r²SCAN": 1.57, "PBEsol": 1.74, "RPBE": 1.4, "spread": "0.33 eV, or 21% of their mean size"}, "activation energy, with its formation, eV": {"r²SCAN": 2.38, "PBEsol": 2.59, "RPBE": 2.14, "spread": "0.45 eV, or 19% of their mean size"}, "rates": {"r²SCAN unstable mode, i THz": 1.8, "r²SCAN Vineyard prefactor from form 1, in the fixed cell, THz": 2.0, "log10 of the passages over one such saddle each way, per second, over the number of defects in the lowest form": {"100 °C": {"r²SCAN": -8.8, "PBEsol": -11.1, "RPBE": -6.7, "spread": 4.4}, "300 °C": {"r²SCAN": -1.5, "PBEsol": -3.0, "RPBE": 0.0, "spread": 3.0}, "400 °C": {"r²SCAN": 0.6, "PBEsol": -0.7, "RPBE": 1.8, "spread": 2.5}}}, "log10 of the defect's own diffusion coefficient at 300 °C, in cm²/s": {"r²SCAN": -15.5, "PBEsol": -17.0, "RPBE": -14.1}, "log10 of δD, in cm³/s": {"100 °C": {"r²SCAN": -41.0, "PBEsol": -43.8, "RPBE": -37.9, "spread": 5.9}, "300 °C": {"r²SCAN": -29.8, "PBEsol": -31.6, "RPBE": -27.8, "spread": 3.8}, "400 °C": {"r²SCAN": -26.7, "PBEsol": -28.3, "RPBE": -25.0, "spread": 3.3}}, "limiting saddle, in r²SCAN": {"moving atoms": [{"element": "Ir", "off the straight line": 0.07, "neighbours": {"Ir": "2 at 2.42, 1 at 2.97, 1 at 3.04"}, "Bader charge": -0.1, "moment": 1.06}], "structure": {"elements, in order": "Ir78", "positions": [[4.0782, 4.0543, 6.5], [-4.0782, 7.7967, 7.3821], [5.4376, 5.6136, 8.2642], [4.0782, 3.4306, 9.1463], [-4.0782, 7.173, 10.0284], [-2.7188, 9.9798, 6.5], [-1.3594, 7.7967, 7.3821], [8.1564, 5.6136, 8.2642], [-2.7188, 9.3561, 9.1463], [-1.3594, 7.173, 10.0284], [0.0, 9.9798, 6.5], [1.3594, 7.7967, 7.3821], [-8.1564, 5.6136, 8.2642], [0.0, 9.3561, 9.1463], [1.3594, 7.173, 10.0284], [1.3594, 4.0543, 6.5], [2.7188, 1.8712, 7.3821], [2.7188, 5.6136, 8.2642], [1.3594, 3.4306, 9.1463], [-6.797, 7.173, 10.0284], [2.7188, 9.9798, 6.5], [4.0782, 7.7967, 7.3821], [-5.4376, 5.6136, 8.2642], [2.7188, 9.3561, 9.1463], [4.0782, 7.173, 10.0284], [-4.0782, 4.0543, 6.5], [-2.7188, 1.8712, 7.3821], [-2.7188, 5.6136, 8.2642], [-4.0782, 3.4306, 9.1463], [6.797, 7.173, 10.0284], [-1.3594, 4.0543, 6.5], [0.0, 1.8712, 7.3821], [0.0, 5.6136, 8.2642], [-1.3594, 3.4306, 9.1463], [0.0, 1.2475, 10.0284], [5.4375, 5.0006, 10.9042], [4.0817, 2.852, 11.7749], [-4.0802, 6.5954, 12.6352], [5.436, 4.3385, 13.6187], [-5.466, 8.1007, 14.4158], [-6.7882, 5.9203, 15.1602], [-1.3651, 10.9269, 10.9002], [-2.7193, 8.7852, 11.7558], [-1.3587, 6.5848, 12.6242], [-1.3399, 10.2913, 13.6251], [-2.7119, 8.1087, 14.368], [-4.0594, 5.9908, 15.1552], [1.3549, 10.9276, 10.9037], [-0.0046, 8.7775, 11.7472], [1.3588, 6.5848, 12.6183], [1.3686, 10.2772, 13.6096], [-0.0033, 8.1113, 14.3622], [-1.3581, 5.9976, 15.1495], [2.7193, 4.9984, 10.8941], [1.3727, 2.8476, 11.7595], [-6.7889, 6.5671, 12.6021], [2.7199, 4.3616, 13.5928], [1.2981, 2.2341, 14.3711], [0.0168, 0.0946, 15.2101], [-5.4312, 4.9981, 10.9056], [2.7186, 8.7782, 11.7469], [4.0744, 6.5822, 12.6192], [-5.4301, 4.3406, 13.5979], [2.718, 8.1026, 14.3619], [1.3582, 6.004, 15.1559], [-2.7164, 5.0031, 10.9002], [-4.0659, 2.8391, 11.7332], [6.7979, 6.5765, 12.6258], [-2.7313, 4.3428, 13.5964], [5.4294, 8.1091, 14.3607], [4.0825, 6.0006, 15.1568], [0.0006, 5.0026, 10.8975], [-1.3566, 2.8532, 11.7501], [0.0083, 0.6701, 12.6365], [-0.0051, 4.3518, 13.5915], [-1.3866, 2.1843, 14.3653], [6.7863, 6.0029, 15.1587], [2.0891, 1.8106, 16.6214]]}}}}, "repeated in a wider and thicker slab of 180 sites, with no vibrations": {"formation energy, eV": {"r²SCAN": 0.82, "PBEsol": 0.86, "RPBE": 0.74}, "migration barrier, eV": {"along [-110]": {"r²SCAN": 1.07, "PBEsol": 1.12, "RPBE": 0.97}, "across [-110]": {"r²SCAN": 1.52, "PBEsol": 1.7, "RPBE": 1.36}}, "notes": ["Some of its structures, but not all, have moments on the slab's held underside, and their magnetism lowers them by up to 0.06 eV in r²SCAN. So that much of its energies' differences may not be the defect's own.", "The search found other magnetic states, lower by up to 0.06 eV in r²SCAN. Their energies are used, but their structures weren't relaxed again. r²SCAN tends to overstate metals' magnetism."]}, "for reference, copper's adatom on (111), calculated alike": {"migration barrier, eV": {"r²SCAN": 0.05, "PBEsol": 0.05, "RPBE": 0.05}, "activation energy, with its formation, eV": {"r²SCAN": 0.94, "PBEsol": 0.99, "RPBE": 0.75}}, "doubts": ["Some of these results are doubtful; see the notes after them."], "notes_on_the_results": {"doubts": ["Some of its structures, but not all, have moments on the slab's held underside, and their magnetism lowers them by up to 0.03 eV in r²SCAN. So that much of its energies' differences may not be the defect's own.", "The search found other magnetic states, lower by up to 0.06 eV in r²SCAN. Their energies are used, but their structures weren't relaxed again. r²SCAN tends to overstate metals' magnetism."]}, "run_times": ["r²SCAN relaxation of the crystal, and its stresses in each functional, in the DFT code (1 atoms): 17 s on 16 vCPUs (AMD EPYC).", "r²SCAN relaxation of the clean face in the DFT code, 2 runs (11 to 15 atoms): 69 to 102 s each on 16 vCPUs (Intel Xeon, Intel Xeon 6975P-C).", "r²SCAN relaxation, 3 runs (77 to 181 atoms): 126 to 646 s each on 16 vCPUs (AMD EPYC, Intel Xeon, Intel Xeon Platinum 8488C).", "r²SCAN single point, with a search for lower electronic states, in the DFT code, 9 runs (77 to 78 atoms): 804 to 4,628 s each on 16 vCPUs (AMD EPYC, AMD EPYC 9755, AMD EPYC 9R45, Intel Xeon, Intel Xeon 6975P-C).", "PBEsol single point, with a search for lower electronic states, in the DFT code, 10 runs (77 to 181 atoms): 17 to 35 s each on one H100.", "RPBE single point, with a search for lower electronic states, in the DFT code, 9 runs (77 to 78 atoms): 233 to 598 s each on 16 vCPUs (AMD EPYC, AMD EPYC 9755, Intel Xeon, Intel Xeon 6975P-C, Intel Xeon Platinum 8488C).", "r²SCAN vibrations in the DFT code (77 atoms): 7,420 s on 16 vCPUs (Intel Xeon).", "search for forms and paths on a learned potential, 3 runs (78 to 181 atoms): 861 to 3,467 s each on 16 vCPUs (AMD EPYC).", "r²SCAN single points on proposed structures in the DFT code, 3 runs (78 to 181 atoms): 17 to 49 s each on one H100.", "r²SCAN single points on proposed structures in the DFT code, 2 runs (78 to 181 atoms): 920 to 1,602 s each on 16 vCPUs (AMD EPYC, Intel Xeon Platinum 8488C).", "r²SCAN relaxation, 7 runs (78 to 181 atoms): 12 to 26 s each on one H100.", "r²SCAN climbing-image elastic band in the DFT code, 7 runs (78 to 181 atoms): 44 to 113 s each on one H100.", "PBEsol single point, with a search for lower electronic states, in the DFT code, 8 runs (78 atoms): 215 to 589 s each on 16 vCPUs (AMD EPYC, Intel Xeon, Intel Xeon 6975P-C, Intel Xeon Platinum 8488C).", "r²SCAN vibrations, for some of the atoms, in the DFT code, 5 runs (78 atoms): 230 to 326 s each on one H100.", "r²SCAN vibrations, for some of the atoms, in the DFT code, 4 runs (78 atoms): 6,052 to 21,254 s each on 16 vCPUs (AMD EPYC, AMD EPYC 9755, Intel Xeon).", "r²SCAN single point, with a search for lower electronic states, in the DFT code, 9 runs (180 to 181 atoms): 207 to 700 s each on one H100.", "PBEsol single point, with a search for lower electronic states, in the DFT code, in which at least one calculation stopped for want of memory, 2 runs (180 to 181 atoms): 1,632 to 1,915 s each on 16 vCPUs (Intel Xeon).", "RPBE single point, with a search for lower electronic states, in the DFT code, in which at least one calculation stopped for want of memory, 3 runs (180 to 181 atoms): 473 to 1,423 s each on 16 vCPUs (AMD EPYC, Intel Xeon).", "RPBE single point, with a search for lower electronic states, in the DFT code, 9 runs (180 to 181 atoms): 27 to 39 s each on one H100.", "r²SCAN climbing-image elastic band in the DFT code, 3 runs (181 atoms): 3,053 to 8,696 s each on 16 vCPUs (Intel Xeon 6975P-C).", "r²SCAN single point, with a search for lower electronic states, in the DFT code, in which at least one calculation stopped for want of memory: 710 s on 16 vCPUs (AMD EPYC)."]}